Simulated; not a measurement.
{"formula": "BaY2Si3O10", "space_group": "P2_1/m", "property": "band gap", "method": {"name": "HSE06, without phonons or spin–orbit coupling, but for the values that name the coupling", "program": "dft"}, "notes": ["Coordinates of k are in the reciprocal axes of the conventional cell."], "structure": {"cell": {"a": 5.414, "b": 12.2, "c": 6.867, "beta": 106.5}, "sites": [["Ba", "2e", 0.2381, 0.25, 0.4827], ["Y", "4f", 0.1581, 0.599, 0.1842], ["Si", "2e", 0.418, 0.25, 0.0119], ["Si", "4f", 0.3045, 0.5615, 0.7135], ["O", "2e", 0.1249, 0.25, 0.8656], ["O", "2e", 0.6281, 0.25, 0.8858], ["O", "4f", 0.1032, 0.5506, 0.8514], ["O", "4f", 0.1637, 0.6229, 0.5033], ["O", "4f", 0.4326, 0.0547, 0.6903], ["O", "4f", 0.4523, 0.1428, 0.1613]], "relaxed_in": "r²SCAN", "starting_structure": "a measured one from the Crystallography Open Database"}, "values": {"band_gap_eV": 6.67, "gap_type": "indirect, but nearly direct", "valence_top_at": "zone-boundary point k = (0, 0, 0.5)", "conduction_bottom_at": "Γ", "least_direct_gap_eV": 6.68, "least_direct_gap_at": "Γ", "band_gap_with_spin_orbit_eV": 6.67}, "ground_state": {"method": "r²SCAN", "program": "dft", "energy_above_hull_meV_per_atom": 0, "band_gap_eV": 5.63, "magnetic_order": "none"}, "notes_on_the_results": {"notes": ["Spin–orbit coupling doesn't change the gap in r²SCAN on this structure, and so is taken not to change HSE06's."], "on_the_method": {"known_error": "In our tests on 19 crystals other than halides to which it gave over 6 eV, HSE06 missed the measured gap, mostly an edge of absorption, by 0.65 eV on average, and was usually too narrow."}}, "run_times": {"this_property": ["HSE06 single point with band energies (32 atoms, 12 k-points, bands at 2 k-points): 22 s on 16 vCPUs (AMD EPYC).", "r²SCAN+SOC single point with band energies (32 atoms, 24 k-points, with a search for the band edges over many further k-points): 33 s on 16 vCPUs (AMD EPYC).", "Together these used 15 vCPU-minutes.", "Of these, the runs added for a study of the band edges with spin–orbit coupling (methods run: r²SCAN+SOC) used 8.8 vCPU-minutes.", "A calculation may also rest on runs that weren't added for it."]}}